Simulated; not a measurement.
{"formula": "Rh2MnAl", "space_group": "P4/mmm", "property": "Bader charges", "method": {"name": "r²SCAN, with Bader's analysis of the density", "program": "our DFT code", "known_error": "In our tests on over 100 crystals, our DFT code's and VASP's mean charges of an element differed by 0.01 e in the median, and by about 0.3 e at most, in perchlorates, where our DFT code's match a calculation with all the electrons."}, "notes": ["A Bader charge is not an oxidation state: in a salt it's usually smaller, and in an alloy it also counts how the atoms share the space.", "Our own script averages the atoms' charges, and gives any maximum of the density on a bond between two like atoms of a non-metal or metalloid to those atoms.", "Electrons between the atoms, as in an electride, count as an atom's unless the density has a maximum there.", "The remaining notes are on the crystal's structure and ground state.", "r²SCAN can give a metal moments that are too large, or that the real one lacks, and can choose the wrong order."], "caution": "The crystal's structure or ground state is in some doubt; see the notes after the results.", "values": {"mean_charges_e": {"Rh": -1.44, "Mn": 0.83, "Al": 2.05}, "mean_basin_volumes_Å3": {"Rh": 19.4, "Mn": 10.5, "Al": 5.1}}, "structure": {"cell": {"a": 2.988, "c": 6.101}, "sites": [["Rh", "2g", 0, 0, 0.2608], ["Mn", "1c", 0.5, 0.5, 0], ["Al", "1d", 0.5, 0.5, 0.5]], "relaxed_in": "r²SCAN", "starting_structure": "a calculated one from the Open Quantum Materials Database"}, "ground_state": {"method": "r²SCAN", "program": "our DFT code", "energy_above_hull_meV_per_atom": 15, "magnetic_order": "antiferromagnetic"}, "notes_on_the_results": {"notes": ["The remaining notes are on the crystal's structure and ground state.", "The crystal lies 15 meV per atom above another structure of this formula, one from the Materials Project in space group Fm-3m.", "In its magnetic order, a distortion shifts atoms by up to 0.02 Å, which is averaged out in the structure that is given."]}, "run_times": {"this_property": ["Our DFT code, r²SCAN single point with Bader charges (16 atoms, 1,024 k-points, spin-polarised): 1.7 min on 16 vCPUs (AMD EPYC)."]}}